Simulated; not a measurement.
{"formula": "YIrCu4", "space_group": "F-43m", "property": "optical response and colour of a metal", "method": {"name": "r²SCAN", "program": "dft", "known_error": "In our tests on 21 metals, its reflectance near 633 nm missed the measured one by 4 percentage points in the median, but by 19 to 28 in copper, TiN and AuAl₂, and in an earlier test by 38 in VN."}, "notes": ["The spectrum is that of independent particles, without local fields or spin–orbit coupling. The free electrons' damping isn't calculated, but taken as 0.1 eV. The transitions between bands are smeared by 0.1 eV, and their lifetimes, which would smooth peaks and dips, are left out.", "A reflectance is a flat surface's at normal incidence, and the colour is that of its mirror reflection in daylight. They and ε are means over polarisations. The film is free-standing and has that mean ε, and the sunlight is AM1.5G. The sphere is far smaller than the wavelength, and a value for a range is a mean over photon energy. The dip is the lowest clear local minimum from 390 to 750 nm, and its place is only rough.", "r²SCAN puts the filled d bands of Cu too high, so any transitions from them begin too low, in a true metal by some tenths of an eV.", "The lowest plasmon is taken as the first energy at which ε₁ rises through zero with an ε₂ under 2, or under 5 if that zero is sharp. The strongest peak of energy loss can lie far higher. Over 8 eV ε₁ often grazes zero, so the plasmon can be many eV wide, and another zero could have counted. Its energy hasn't been tested against measurement."], "structure": {"cell": {"a": 6.964}, "sites": [["Y", "4a", 0, 0, 0], ["Ir", "4c", 0.25, 0.25, 0.25], ["Cu", "16e", 0.6239, 0.6239, 0.6239]], "relaxed_in": "r²SCAN", "starting_structure": "a calculated one from the Alexandria database"}, "values": {"unscreened_plasma_energy_of_free_electrons_eV": 3.38, "lowest_plasmon_eV": 8.64, "interband_onset_eV": null, "reflectance_percent": {"450 nm": 62, "550 nm": 58, "633 nm": 51, "650 nm": 56}, "permittivity_at_633_nm": {"ε1": -0.81, "ε2": 16}, "dip_in_reflectance": {"wavelength_nm": 620, "reflectance_percent": 51}, "interband_ε2": {"0.5 eV": 83, "0.75 eV": 43, "1 eV": 16, "1.25 eV": 27, "1.5 eV": 55, "2 eV": 17, "3 eV": 8.3, "5 eV": 7.7}, "plasmonic_quality_−ε1/ε2_at_633_nm": 0.05, "colour_CIELAB": {"L*": 81, "a*": -6, "b*": -2, "C*": 7}, "sunlight_absorbed_by_an_opaque_piece_percent": 39, "daylight_through_a_10_nm_film_percent": 19, "absorption_of_a_small_sphere_in_water_um2_per_um3": {"400 to 700 nm": 18, "700 to 1350 nm": 3.8}, "mean_interband_ε2_from_800_to_2500_nm": 40}, "ground_state": {"method": "r²SCAN", "program": "dft", "energy_above_hull_meV_per_atom": 95, "magnetic_order": "none"}, "notes_on_the_results": {"notes": ["The mean ε₁ first rises through zero at 1.00 eV, but with an ε₂ of 17 that is too damped to count as a plasmon. The lowest zero that is sharp, or has little loss, is the plasmon at 8.64 eV.", "Up to 8 eV, the mean ε₂ of the transitions between bands has local peaks of 55 at 1.5 eV, 26 at 2.3 eV, 13 at 3.6 eV and 13 at 4.2 eV. It is already over 1 at 0.3 eV, the lowest energy that is looked at, so no onset is given. A clear window, in which it stays under 1 just above the plasmon, is looked for only where the plasmon lies under 5 eV.", "Between 0.5 and 5 eV, a small sphere of it in water absorbs with its most prominent peak at 3.88 eV, where its cross-section for each volume is 48 μm² per μm³ and ε is −1.0 + 7.8i. By 5 eV that cross-section has risen further, to 65. The sphere's plasmon needs ε₁ near −3.5 and a small ε₂."]}, "run_times": {"this_property": ["r²SCAN single point with independent-particle optics (6 atoms, 9×9×9 k-mesh, 91 bands, k·p interpolation between the k-points): 45 s on 4 vCPUs (Intel Xeon)."]}}